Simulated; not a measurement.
{"formula": "Zn2TeSe", "space_group": "P3m1", "property": "vacancy", "of": {"defect": "Se vacancy", "charge": 0}, "method": {"name": "r²SCAN+rVV10 supercell, relaxed in a fixed cell", "program": "dft", "known_error": "In 25 pure metals the vacancy's energy was 0.3 eV from the measured one on average and up to 1.1 eV off, and five vacancies other than O's in compounds with a gap were 0.2 to 1.1 eV too low; no alloy or metallic compound was checked, and of magnetic compounds only two oxides, whose O vacancies were 0.3 and 0.9 eV too high."}, "notes": ["It is in a supercell of 72 atoms that repeats every 12.4 Å.", "In the compound the chemical potential of Se is at most its element's, and wherever it is lower, the vacancy costs less by as much.", "Only the neutral defect was calculated, though in a crystal with a gap a charged one may cost less.", "The values leave out spin–orbit coupling.", "The remaining notes are on the crystal's structure and ground state.", "Without spin–orbit coupling, a narrow gap in r²SCAN+rVV10 of a compound of Sb, Te, Hg or Tl can be too wide as well as too narrow.", "With spin–orbit coupling a gap in r²SCAN+rVV10 is usually too narrow, so it needn't be nearer the real one than the gap without."], "caution": "The crystal's structure or ground state is in some doubt; see the notes after the results.", "structure": {"cell": {"a": 4.139, "c": 6.809}, "sites": [["Zn", "1a", 0, 0, 0], ["Zn", "1b", "1/3", "2/3", 0.4679], ["Te", "1a", 0, 0, 0.613], ["Se", "1b", "1/3", "2/3", 0.1092]], "relaxed_in": "r²SCAN+rVV10", "starting_structure": "a calculated one from the Alexandria database"}, "values": {"formation_energy_with_its_atom_put_in_its_element_eV": 3.9, "the_same_with_no_atom_moved_eV": 4.62, "element_as": "trigonal Se (space group P3_121)", "change_of_net_moment_muB": 0.0}, "ground_state": {"method": "r²SCAN+rVV10", "program": "dft", "energy_above_hull_meV_per_atom": 36, "magnetic_order": "none"}, "notes_on_the_results": {"notes": ["Relaxing moves the nearest atoms: 4 Zn by between 0.80 Å inwards and 0.68 Å outwards. The distances that shorten by 0.4 Å or more, to under 3.6 Å, are 2 Zn–Zn from 3.98 to 2.77 Å and 1 Zn–Zn from 4.14 to 3.41 Å.", "The crystal's gap in r²SCAN+rVV10 is 1.00 eV, and the vacancy leaves no level deep in it, and no free electrons or holes. Its filled levels lie in the valence band or near it, so any electrons that it frees lie that low, which doesn't rule out a deep donor.", "A learned potential (PET-OMat) gave DFT its first guess. It also pushed the atoms around this vacancy to look for other minima, and the lowest that it reached in that way led DFT to the form that counts. Such a search can miss a still lower one. Also relaxed: the same site from its first guess, 0.20 eV higher (its largest move is Zn's 1.02 Å and its shortest new contact is Zn–Zn at 3.18 Å).", "The remaining notes are on the crystal's structure and ground state.", "Another structure of this formula, one from Alexandria in space group I-42d, lies 22 meV per atom below the crystal."]}, "run_times": {"this_property": ["The learned potential PET-OMat, relaxations of a supercell with a vacancy (71 atoms, 1 defect position): 45 s on 16 vCPUs (Intel Xeon).", "r²SCAN+rVV10 relaxation in a fixed cell, 4 runs (9 k-points): from 40 s (71 atoms, 7 steps) to 5.5 min (71 atoms, 4 steps) on 16 vCPUs (Intel Xeon), summing to 9.5 min.", "r²SCAN+rVV10 single point, 8 runs (71 atoms): from 48 s to 2.4 min (both of those: 9 k-points, spin-polarised) on 16 vCPUs (Intel Xeon), summing to 12 min.", "r²SCAN+rVV10 single point, 2 runs (4 atoms): 7 s (486 k-points) and 8 s (162 k-points) on 4 vCPUs (Intel Xeon).", "Together these used 6.0 vCPU-hours.", "Its runs, timed or not, include those on the perfect crystal, but not any shared ones behind its element's energy."]}}